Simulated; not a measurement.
{"formula": "K2Pa2Te5", "space_group": "Cmce", "property": "electric field gradients and quadrupole couplings", "method": {"name": "r²SCAN+rVV10", "program": "dft", "known_error": "In our tests on 74 crystals, none a known magnet or with a U, 83 quadrupole couplings lay typically 10% from the measured ones, but small ones can be far off, and in four salts with nearly degenerate d orbitals Fe's Mössbauer splittings were mostly 1.6 to 3 times too large."}, "notes": ["The gradients are for atoms at rest. Vzz is the tensor's principal value of largest size. A coupling is the size of eQVzz/h, for the isotope's tabulated quadrupole moment Q (Stone, IAEA, INDC(NDS)-0833, 2021). A site's number counts its element's sites in the structure's order.", "Spin–orbit coupling is left out, which can move the gradients at and beside Pa and Te. In our tests it moved some heavy elements' by next to nothing, and Bi's in Bi₂Se₃ by over half.", "The gradients are those of the magnetic state, whose order, uneven filling of the orbitals or slight distortion can give a site a gradient or an asymmetry that the structure's symmetry forbids. Where it makes a site's atoms differ, the largest is given. An NQR line leaves out the hyperfine field of that order, which would split it.", "The remaining notes are on the crystal's structure and ground state.", "Few compounds of Pa have been made, so a missing competing phase is likelier than usual.", "A partly filled 5f shell has several states in r²SCAN, and a calculation can end in one that is up to 0.1 eV per atom above the lowest, with another gap and another ranking of the magnetic orders.", "With spin–orbit coupling a gap in r²SCAN+rVV10 is usually too narrow, so it needn't be nearer the real one than the gap without.", "r²SCAN+rVV10 can choose the wrong magnetic order, or give one to a crystal that really has none."], "caution": "Some of these results are doubtful; see the notes after them.", "values": {"sites": {"K": {"Vzz_1e21_V_per_m2": -0.98, "asymmetry": 0.97, "isotope": "39K", "quadrupole_coupling_size_MHz": 1.43, "highest_NQR_line_MHz": 0.82}, "Pa": {"Vzz_1e21_V_per_m2": null}, "Te1": {"Vzz_1e21_V_per_m2": -19.7, "asymmetry": 0.32}, "Te2": {"Vzz_1e21_V_per_m2": 8.98, "asymmetry": 0.31}}}, "structure": {"cell": {"a": 16.935, "b": 8.509, "c": 8.473}, "sites": [["K", "8d", 0.204, 0, 0], ["Pa", "8f", 0, 0.1457, 0.3423], ["Te", "4a", 0, 0, 0], ["Te", "16g", 0.1184, 0.1499, 0.6471]], "relaxed_in": "r²SCAN+rVV10", "starting_structure": "a calculated one from the Alexandria database"}, "ground_state": {"method": "r²SCAN+rVV10", "program": "dft", "energy_above_hull_meV_per_atom": 2, "magnetic_order": "ferromagnetic", "kind_of_order_is_decided_in_this_method": false}, "notes_on_the_results": {"notes": ["In 10²¹ V/m², Vzz comes out as −16.5 (asymmetry 0.19) at Pa. That isn't given as a value, since the f shell may be partly filled, and this calculation can't be relied on for which of its orbitals are filled.", "Where the asymmetry is near 1, Vzz's sign and axis say little.", "The remaining notes are on the crystal's structure and ground state.", "The ground state's moments on protactinium are the spins alone, without the orbital moments that spin–orbit coupling brings. The real moments on protactinium, and their order, may be quite different, or they may vanish.", "The magnetic order is undecided, since the lowest states are too close to rank with confidence.", "In r²SCAN+rVV10, a gap as narrow as this crystal's is often half the real one, or less."]}, "run_times": {"this_property": ["r²SCAN+rVV10 single point with electric field gradients (18 atoms, 72 k-points, spin-polarised): 2.0 min on 16 vCPUs (Intel Xeon)."]}}